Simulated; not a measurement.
{"formula": "Ba2PtSe", "space_group": "P4/mmm", "property": "relaxed structure and formation energy", "method": {"name": "r²SCAN+rVV10", "program": "our DFT code"}, "notes": ["A learned potential took the relaxation's first steps, and DFT finished it. No distortion of lower symmetry was looked for, except any that an order of spins or orbitals brings, so the crystal may be unstable against one.", "The values with spin–orbit coupling rest on a further run, with no atom moved. All the others leave it out. In our tests on six compounds, our DFT code and VASP differed by 0.01 eV per atom on average in the coupling's effect on the formation energy.", "The hull is built from a list of measured and predicted phases of these elements, in the same method. Most of those were relaxed by a learned potential and then loosely by DFT, which in a few left the potential's cell as it was.", "In our tests the cohesive energies of 22 transition metals missed by 0.4 eV per atom on average, and a compound carries its elements' errors in proportion.", "A label such as Ba1 counts that element's sites, in the structure's order.", "The formation energy is relative to bcc Ba, fcc Pt and trigonal Se.", "Our list of phases has no other structure of this formula, so none was compared.", "The gap in r²SCAN+rVV10 is typically 20 to 30% too narrow, by our tests.", "With spin–orbit coupling a gap in r²SCAN+rVV10 is usually too narrow, so it needn't be nearer the real one than the gap without."], "structure": {"cell": {"a": 4.587, "c": 6.481}, "sites": [["Ba", "1a", 0, 0, 0], ["Ba", "1d", 0.5, 0.5, 0.5], ["Pt", "1b", 0, 0, 0.5], ["Se", "1c", 0.5, 0.5, 0]], "relaxed_in": "r²SCAN+rVV10", "before_relaxation": {"source": "a calculated one from the Alexandria database", "space_group": "P4/mmm", "cell": {"a": 4.654, "c": 6.58}, "sites": [["Ba", "1a", 0, 0, 0], ["Ba", "1d", 0.5, 0.5, 0.5], ["Pt", "1b", 0, 0, 0.5], ["Se", "1c", 0.5, 0.5, 0]]}}, "values": {"formation_energy_eV_per_atom": -1.524, "energy_above_hull_meV_per_atom": 100, "cohesive_energy_eV_per_atom": 4.84, "band_gap_eV": 1.53, "gap_is_direct": true, "least_direct_gap_eV": 1.53, "density_g_per_cm3": 6.68, "volume_Å3_per_atom": 34.09, "magnetic_order": "none", "formation_energy_with_spin_orbit_eV_per_atom": -1.473, "band_gap_with_spin_orbit_eV": 1.33, "least_direct_gap_with_spin_orbit_eV": 1.33, "dimensions_of_bonding": 3, "is_polar": false, "nearest_neighbours_Å": {"Ba–Pt": 3.24, "Ba–Se": 3.24}, "neighbours": {"Ba1": "2 Pt at 3.24 Å and 4 Se at 3.24 Å", "Ba2": "2 Se at 3.24 Å and 4 Pt at 3.24 Å", "Pt": "6 Ba at 3.24 Å [octahedron]", "Se": "6 Ba at 3.24 Å [SeBa₆ octahedron]"}, "lowest_mixture_of_other_formulas": [{"formula": "BaPt", "space_group": "P6_3/mmc", "share_of_atoms": 0.5, "formation_energy_eV_per_atom": -0.852, "structure_is_from": "the Materials Project"}, {"formula": "BaSe", "space_group": "Fm-3m", "share_of_atoms": 0.5, "formation_energy_eV_per_atom": -2.395, "structure_is_from": "the Materials Project"}], "energy_above_that_mixture_meV_per_atom": 100}, "notes_on_the_results": {"notes": ["Through its 4 Se, Ba1 shares edges with 4 Ba, and corners with 12 Ba (Ba–Se–Ba 90 to 180°). Through its 2 Se, Ba2 shares corners with 10 Ba (Ba–Se–Ba 90 to 180°). That count leaves out Pt.", "No moments survive from a start with parallel spins.", "The band gap is direct, at R."], "on_the_method": {"known_error": "On compounds with a large volume per atom in our tests, it missed measured formation enthalpies by 0.06 eV per atom and volumes by 1.7% on average. Its competing phases and elements may have used any of our builds. Put on one zero, their energies agreed within 0.13 meV per atom in nine of ten, but about one magnetic run in fifty ended in another state."}}, "run_times": {"relaxation_and_ground_state": ["The learned potential PET-MAD, first guess at the structure, which DFT may not use (4 atoms): 11 s on 4 vCPUs (Intel Xeon).", "Our DFT code, r²SCAN+rVV10 single point, 3 runs (4 atoms): from 5 s (75 k-points) to 9 s (64 k-points, spin-polarised) on 4 vCPUs (Intel Xeon), summing to 20 s.", "Our DFT code, r²SCAN+rVV10 relaxation (4 atoms, 64 k-points, 4 steps): 12 s on 4 vCPUs (Intel Xeon).", "Our DFT code, r²SCAN+rVV10 single point with band energies, 3 runs (4 atoms, 64 k-points): from 5 s (bands at 10 k-points) to 11 s (bands at 66 k-points) on 4 vCPUs (Intel Xeon), summing to 24 s.", "Our DFT code, r²SCAN+rVV10+SOC single point with band energies (4 atoms, 75 k-points, bands at 9 k-points): 11 s on 4 vCPUs (Intel Xeon).", "Our DFT code, r²SCAN+rVV10+SOC single point with band energies (4 atoms, 75 k-points, with a search for the band edges over many further k-points): 12 s on 16 vCPUs (Intel Xeon).", "Together these used 8.4 vCPU-minutes."]}}